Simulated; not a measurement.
{"formula": "Th2PuO6", "space_group": "P-3m1", "property": "band gap", "method": {"name": "HSE06, without phonons or spin–orbit coupling", "program": "dft", "known_error": "In our tests on four magnetic dioxides of actinides, HSE06 missed the measured gap by 0.3 eV on average."}, "notes": ["Whether the gap is direct is judged in the zone of the magnetic cell, which is twice as large as the crystal's primitive cell and folds its bands.", "Spin–orbit coupling, which is left out, splits a partly filled f shell, and may change this gap markedly.", "The remaining notes are on the crystal's structure and ground state.", "A partly filled 5f shell has several states in r²SCAN, and a calculation can end in one that is up to 0.1 eV per atom above the lowest, with another gap and another ranking of the magnetic orders.", "r²SCAN puts the filled 5f levels of plutonium too high and the empty ones too low, so the real gap may be much wider than r²SCAN's, as it was by 1.5 to 2 eV in our tests of three dioxides.", "r²SCAN can choose the wrong magnetic order, or give one to a crystal that really has none."], "caution": "Some of these results are doubtful; see the notes after them.", "values": {"band_gap_eV": 3.05, "gap_type": "indirect", "least_direct_gap_eV": 3.25, "band_gap_with_spin_orbit_eV": null}, "structure": {"cell": {"a": 3.914, "c": 9.605}, "sites": [["Th", "2d", "1/3", "2/3", 0.3295], ["Pu", "1a", 0, 0, 0], ["O", "2c", 0, 0, 0.2444], ["O", "2d", "1/3", "2/3", 0.0763], ["O", "2d", "1/3", "2/3", 0.5848]], "relaxed_in": "r²SCAN", "starting_structure": "a guess, made by putting other elements into another crystal's structure, and relaxing or resizing it with learned potentials"}, "ground_state": {"method": "r²SCAN", "program": "dft", "energy_above_hull_meV_per_atom": 12, "band_gap_eV": 1.48, "band_gap_with_spin_orbit_eV": 1.34, "magnetic_order": "antiferromagnetic"}, "notes_on_the_results": {"notes": ["HSE06's state is the lower of two that were found with the d or f orbitals filled differently, by 77 meV per atom.", "HSE06 with spin–orbit coupling isn't set up here for magnets. The change that the coupling makes in r²SCAN would leave a gap of 2.91 eV, but what it does to this partly filled shell there needn't hold in HSE06.", "The remaining notes are on the crystal's structure and ground state.", "The ground state's moments on plutonium are the spins alone, without the orbital moments that spin–orbit coupling brings. The real moments on plutonium, and their order, may be quite different, or they may vanish."]}, "run_times": {"this_property": ["HSE06 single point with band energies, 2 runs (18 atoms, 36 k-points, bands at 6 k-points, spin-polarised): 5.8 to 14 min each on 16 vCPUs (Intel Xeon).", "PBEsol+U single point, 2 runs (18 atoms, 15 k-points, spin-polarised): 8 to 16 s each on 4 vCPUs (Intel Xeon).", "PBEsol+U search for the lowest filling of the orbitals (18 atoms, 15 k-points, spin-polarised, light settings): 2.7 min on 4 vCPUs (Intel Xeon).", "Together these used 5.5 vCPU-hours."]}}